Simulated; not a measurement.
{"formula": "Ba4SrCl10", "space_group": "I4/m", "property": "spin–orbit splittings at the band edges", "method": {"name": "r²SCAN with spin–orbit coupling", "program": "dft", "known_error": "In our tests on 11 semiconductors with no atom heavier than tellurium, r²SCAN's split-off energies were typically 5% under the measured ones (in Carrier and Wei, arXiv:cond-mat/0403409), while its gaps are usually too narrow, and its spin splittings have had only one test against measurement (Sakano et al., arXiv:1205.3005)."}, "notes": ["The bands, and so the gap, were made self-consistent with spin–orbit coupling, with no atom moved.", "The crystal has an inversion, which with time reversal keeps every level twofold, so no band's spins are split.", "Coordinates of k are in the reciprocal axes of the conventional cell.", "The remaining notes are on the crystal's structure and ground state.", "The gap of a halide in r²SCAN+rVV10 is typically 25 to 35% too narrow, by our tests."], "structure": {"cell": {"a": 11.42, "c": 7.226}, "sites": [["Ba", "8h", 0.2017, 0.3996, 0], ["Sr", "2a", 0, 0, 0], ["Cl", "4d", 0, 0.5, 0.25], ["Cl", "16i", 0.0979, 0.1951, 0.2435]], "relaxed_in": "r²SCAN+rVV10", "starting_structure": "a calculated one from the Alexandria database"}, "values": {"r²SCAN_gap_without_the_coupling_eV": 5.95, "r²SCAN_gap_with_the_coupling_eV": 5.95, "valence_top_at": "zone-boundary point k = (0.5, 0.5, 0)", "conduction_bottom_at": "zone-boundary point k = (1, 0, 0)", "valence_spin_splitting_meV": 0, "valence_spin_splitting_coefficient_α_eV_Å": 0, "conduction_spin_splitting_meV": 0, "conduction_spin_splitting_coefficient_α_eV_Å": 0}, "ground_state": {"method": "r²SCAN+rVV10", "program": "dft", "energy_above_hull_meV_per_atom": 21, "magnetic_order": "none"}, "notes_on_the_results": {"notes": ["Without the coupling, neither edge is a threefold level that lies clear of the other bands, so no split-off energy is given."]}, "run_times": {"this_property": ["r²SCAN single point, 2 runs (15 atoms): 10 s (24 k-points) and 18 s (96 k-points) on 4 vCPUs (AMD EPYC).", "r²SCAN single point with band energies (15 atoms, 24 k-points, bands at 36 k-points): 8 s on 16 vCPUs (AMD EPYC).", "r²SCAN single point with band energies (15 atoms, 24 k-points, bands at 18 k-points): 12 s on 4 vCPUs (AMD EPYC).", "r²SCAN+SOC single point with band energies (15 atoms, 24 k-points, with a search for the band edges over many further k-points): 25 s on 16 vCPUs (AMD EPYC).", "Together these used 11 vCPU-minutes."]}}